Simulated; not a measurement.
{"material": "amorphous SiO₂/largely crystalline HfO₂ with an oxide layer of 75% Sr and 25% Mo", "family": "dipole layers between amorphous silica and largely crystalline hafnia", "design": {"dopant": "Sr", "codopant": "Mo", "share": 25}, "added_cations_1e14_per_cm2": {"Mo": 1.81, "Sr": 5.44}, "method": "Learned potentials made this structure. NEP89 quenched the two films, and PET-MAD relaxed them, and then, with every mass set to 25 u, melted the middle of the stack at 5000 K, held it at 3200 K for 4.5 ps, cooled it to 1400 K in 9 ps and then to 100 K, and relaxed it. r²SCAN at 500 eV (PAW, Γ point, dipole correction) then relaxed it for up to 12 steps, towards 0.12 eV/Å. Atoms tagged 0 stayed where the potentials put them, and those tagged 2 moved as one body. The undoped stacks' and crystalline oxides' values were calculated beforehand in the DFT code, with the same PAW files. A threshold shift is the vacuum step of a blank, which is the same stack with a layer of HfO₂, less this stack's.", "check_against_measurements": "This method missed its check: for six elements, differences between mean shifts were 0.32 V off, where 0.25 was allowed and predicting no change gives 0.44. That supports a large change's direction, and not its size. The other quantities are unchecked. No measured shift was compared for Mo. Measured with Sr alone, in other stacks: the most negative of five caps of unknown dose (Kirsch et al., Applied Physics Letters, 2008), whose shifts were 0.25 to 0.6 V in size (Sivasubramani et al., VLSI Symposium 2007).", "limits": "There is no silicon channel, gate metal or fixed charge, and the layer was put at the interface by hand. The potentials have no explicit long-range electrostatics. PET-MAD's energies favour large dipoles more than r²SCAN's do, so it probably exaggerates differences between layers. The slab's free faces can set its gap. The melt's height is fixed by an assumed volume for each oxide, which the added thickness mostly repeats.", "note": "This is one small glass. Its step scatters from glass to glass by 0.6 to 1.2 V, depending on the layer, so only the mean of many is a prediction. A state's shares are as the DFT code divides it among the atoms, and another division would give other shares.", "zero_of_the_shifts": "The blank only adds HfO₂ to HfO₂, which should shift nothing, yet its vacuum step lies 0.26 ± 0.05 V from that of the stack with no layer, for an unknown cause. So the zero of these shifts is unsure by about that much, and those from the blank were mostly more negative than the measured ones.", "threshold_shift_of_all_cells_V": {"mean": -0.851, "standard_error": 0.081, "cells": 127, "mean_from_the_stack_with_no_layer": -0.588}, "r2SCAN": {"vacuum_step_hafnia_less_silica_eV": -2.891, "slab_gap_eV": 1.682, "highest_filled_state_shares": {"O": 0.95, "Si": 0.05, "Hf": 0.0, "Sr": 0.0, "Mo": 0.0}, "lowest_empty_state_shares": {"O": 0.41, "Si": 0.01, "Hf": 0.03, "Sr": 0.01, "Mo": 0.54}, "threshold_shift_V": 1.661, "largest_force_left_eV_per_angstrom": 0.408, "dopants": {"Mo": {"effective_coordination_number": 3.76, "oxygen_bond_angstrom": 1.766, "share_of_its_oxygens_on_Si": 0.25, "share_of_its_oxygens_on_Hf": 0.25}, "Sr": {"effective_coordination_number": 4.85, "oxygen_bond_angstrom": 2.538, "share_of_its_oxygens_on_Si": 0.75, "share_of_its_oxygens_on_Hf": 0.17}}, "Si_O_Si_bridges": 40, "oxygens_on_one_Si": 16, "O_O_bonds": 0}, "structure_from_the_learned_potentials": {"cell_angstrom": [10.5, 10.5, 30.0], "elements": "O Si O O Si Si O O O O O Si O Si O Si O O Si O O O O Si Si O Si O Si O Si O O O Si Si O O Si O O O Si O Si O Si Si Si O O O Si Si O O O Si O O O O O O O Si O O O O O O O O O Hf Hf O O O O O O O O Hf O O O O O O O Hf O O O O O O Hf Hf O O O O Hf O Hf Hf O O O Hf Hf O O O O Hf O O O Hf O Hf O O O Hf Hf Hf O Hf O Hf O Hf Hf Hf Hf O O Hf O Sr O O Mo Sr Sr O O O O O O Sr O Mo O O Sr Sr", "tags": "10000011001001100010110110111100101010111001000100110000111000100000101021221112222212211222121221111221111112211112122111212222222222111122111111111111111111111111", "positions_angstrom": [[8.347, 9.601, 9.898], [5.124, 1.172, 6.51], [5.323, 3.706, 8.848], [8.865, 1.651, 6.212], [7.66, 2.62, 6.731], [10.136, 1.412, 7.182], [7.954, 3.654, 11.971], [9.287, 4.886, 15.326], [8.237, 4.099, 6.479], [4.528, 6.225, 8.854], [7.614, 8.19, 12.213], [8.641, 9.618, 8.339], [7.549, 8.554, 5.488], [2.731, 2.972, 16.985], [1.548, 1.8, 16.995], [0.167, 6.698, 8.874], [8.772, 8.165, 7.637], [3.753, 8.69, 9.314], [2.821, 10.077, 9.766], [9.89, 0.076, 8.061], [9.995, 4.221, 10.457], [7.503, 1.122, 12.68], [0.75, 8.021, 8.077], [8.891, 4.91, 11.437], [10.054, 5.892, 14.266], [2.434, 0.303, 8.373], [6.879, 7.047, 11.404], [7.822, 5.896, 10.759], [5.407, 6.058, 13.914], [3.244, 3.97, 10.116], [5.025, 7.752, 8.898], [9.002, 6.321, 5.669], [6.435, 1.902, 10.567], [10.246, 2.674, 8.211], [7.627, 4.688, 15.626], [6.013, 2.256, 9.044], [1.286, 2.284, 10.348], [3.163, 4.462, 7.45], [10.317, 2.734, 9.863], [4.516, 4.714, 13.908], [5.692, 6.351, 12.296], [3.552, 1.296, 6.129], [1.809, 5.321, 7.148], [1.139, 5.917, 14.357], [9.44, 5.14, 6.697], [1.423, 5.681, 8.701], [2.34, 0.419, 6.763], [2.848, 2.415, 10.823], [8.935, 7.883, 6.029], [7.305, 10.165, 7.615], [3.621, 0.977, 10.437], [7.352, 3.133, 15.414], [4.047, 4.688, 8.842], [1.264, 8.144, 6.528], [5.156, 1.198, 8.147], [0.493, 4.634, 6.428], [6.092, 7.8, 10.121], [7.863, 2.106, 11.497], [9.2, 1.783, 10.606], [9.471, 5.82, 8.175], [0.996, 1.225, 6.358], [10.416, 8.448, 5.624], [6.86, 5.73, 14.65], [2.024, 6.709, 6.282], [6.22, 2.295, 6.019], [6.49, 9.203, 6.567], [7.465, 2.416, 8.335], [5.609, 8.139, 7.422], [10.383, 7.014, 10.391], [2.268, 9.375, 6.241], [3.096, 2.776, 12.346], [5.518, 10.246, 5.832], [4.455, 4.936, 24.462], [2.908, 8.412, 20.664], [6.94, 10.185, 22.695], [8.414, 3.185, 24.081], [9.519, 6.47, 20.446], [2.788, 10.088, 18.824], [0.259, 6.577, 18.911], [1.69, 3.182, 22.696], [4.457, 8.434, 24.459], [6.937, 3.186, 22.699], [9.662, 3.194, 22.494], [4.458, 1.435, 24.459], [7.421, 5.125, 17.194], [5.825, 4.936, 22.989], [4.415, 10.187, 22.502], [5.979, 3.211, 19.036], [7.756, 8.26, 17.073], [1.69, 6.682, 22.698], [2.015, 1.43, 24.509], [9.71, 1.437, 24.448], [0.315, 10.272, 18.897], [0.576, 4.932, 22.981], [3.604, 2.366, 15.764], [7.269, 8.436, 24.51], [2.014, 4.93, 24.511], [8.279, 1.48, 20.862], [9.488, 7.445, 14.69], [5.57, 1.407, 20.85], [1.681, 1.341, 19.097], [0.579, 8.431, 22.979], [4.411, 6.687, 22.503], [5.528, 5.037, 20.81], [7.823, 7.091, 19.636], [0.647, 3.223, 18.974], [6.988, 1.362, 19.306], [0.367, 1.429, 20.818], [6.604, 8.494, 18.847], [0.58, 1.431, 22.978], [7.27, 1.434, 24.509], [5.422, 6.747, 18.711], [5.526, 8.46, 20.719], [9.549, 10.338, 20.444], [4.36, 3.154, 20.332], [2.015, 8.433, 24.509], [0.252, 8.293, 17.087], [6.939, 6.685, 22.7], [1.692, 10.183, 22.693], [1.587, 5.052, 18.964], [7.994, 9.928, 19.299], [8.376, 4.715, 20.185], [9.708, 4.938, 24.455], [9.558, 3.069, 20.265], [9.71, 8.434, 24.45], [8.416, 6.683, 24.083], [4.41, 3.19, 22.504], [9.662, 6.686, 22.494], [7.268, 4.935, 24.512], [3.16, 3.181, 24.088], [8.416, 10.184, 24.079], [5.827, 1.434, 22.988], [9.666, 10.186, 22.494], [3.162, 10.181, 24.085], [0.043, 8.429, 20.747], [6.773, 5.16, 19.031], [3.072, 1.463, 20.607], [4.117, 6.735, 20.312], [3.162, 6.681, 24.088], [5.828, 8.436, 22.987], [4.162, 10.185, 20.357], [2.235, 4.519, 17.047], [0.34, 4.897, 20.856], [1.482, 8.486, 19.133], [9.239, 10.184, 15.702], [2.644, 5.111, 12.452], [3.819, 0.421, 13.941], [2.458, 9.662, 15.963], [2.584, 0.695, 15.126], [9.566, 2.164, 16.061], [10.01, 9.029, 11.476], [4.577, 7.242, 14.572], [8.616, 2.289, 18.529], [3.345, 2.724, 18.495], [1.056, 1.066, 14.388], [5.556, 10.299, 18.786], [9.592, 5.557, 12.755], [5.354, 2.512, 13.851], [1.705, 9.645, 10.762], [9.282, 8.53, 16.161], [3.092, 4.874, 20.266], [2.726, 6.899, 18.621], [6.289, 9.978, 11.352], [2.737, 7.03, 15.894]]}, "structure_after_r2SCAN": {"cell_angstrom": [10.5, 10.5, 30.0], "elements": "O Si O O Si Si O O O O O Si O Si O Si O O Si O O O O Si Si O Si O Si O Si O O O Si Si O O Si O O O Si O Si O Si Si Si O O O Si Si O O O Si O O O O O O O Si O O O O O O O O O Hf Hf O O O O O O O O Hf O O O O O O O Hf O O O O O O Hf Hf O O O O Hf O Hf Hf O O O Hf Hf O O O O Hf O O O Hf O Hf O O O Hf Hf Hf O Hf O Hf O Hf Hf Hf Hf O O Hf O Sr O O Mo Sr Sr O O O O O O Sr O Mo O O Sr Sr", "tags": "10000011001001100010110110111100101010111001000100110000111000100000101021221112222212211222121221111221111112211112122111212222222222111122111111111111111111111111", "positions_angstrom": [[8.336, 9.594, 9.893], [5.124, 1.172, 6.51], [5.323, 3.706, 8.848], [8.865, 1.651, 6.212], [7.66, 2.62, 6.731], [10.136, 1.412, 7.182], [7.895, 3.528, 11.877], [9.174, 4.564, 15.091], [8.237, 4.099, 6.479], [4.528, 6.225, 8.854], [7.62, 8.198, 12.235], [8.641, 9.618, 8.339], [7.549, 8.554, 5.488], [2.256, 2.537, 16.439], [1.077, 1.401, 16.353], [0.167, 6.698, 8.874], [8.772, 8.165, 7.637], [3.753, 8.69, 9.314], [2.836, 10.081, 9.76], [9.89, 0.076, 8.061], [9.862, 4.19, 10.304], [7.742, 1.004, 12.642], [0.75, 8.021, 8.077], [8.798, 4.804, 11.346], [9.983, 5.638, 14.139], [2.434, 0.303, 8.373], [6.841, 7.1, 11.412], [7.715, 5.861, 10.837], [5.367, 6.196, 13.911], [3.238, 3.98, 10.101], [5.025, 7.752, 8.898], [9.002, 6.321, 5.669], [6.431, 1.801, 10.564], [10.246, 2.674, 8.211], [7.513, 4.353, 15.31], [6.013, 2.256, 9.044], [1.258, 2.33, 10.355], [3.163, 4.462, 7.45], [10.298, 2.71, 9.821], [4.111, 5.14, 13.889], [5.558, 6.563, 12.303], [3.552, 1.296, 6.129], [1.809, 5.321, 7.148], [1.044, 5.813, 14.289], [9.44, 5.14, 6.697], [1.423, 5.681, 8.701], [2.34, 0.419, 6.763], [2.814, 2.446, 10.801], [8.935, 7.883, 6.029], [7.305, 10.165, 7.615], [3.598, 1.036, 10.422], [7.184, 2.834, 14.988], [4.047, 4.688, 8.842], [1.264, 8.144, 6.528], [5.156, 1.198, 8.147], [0.493, 4.634, 6.428], [6.093, 7.841, 10.119], [7.891, 1.971, 11.399], [9.245, 1.701, 10.554], [9.471, 5.82, 8.175], [0.996, 1.225, 6.358], [10.416, 8.448, 5.624], [6.752, 5.336, 14.261], [2.024, 6.709, 6.282], [6.22, 2.295, 6.019], [6.49, 9.203, 6.567], [7.465, 2.416, 8.335], [5.609, 8.139, 7.422], [10.426, 6.995, 10.408], [2.268, 9.375, 6.241], [2.977, 2.886, 12.324], [5.518, 10.246, 5.832], [3.902, 4.481, 23.898], [2.397, 7.98, 20.136], [6.387, 9.73, 22.131], [7.862, 2.73, 23.517], [8.968, 6.039, 19.875], [2.238, 9.617, 18.239], [-0.323, 6.155, 18.31], [1.137, 2.727, 22.132], [3.904, 7.979, 23.895], [6.384, 2.731, 22.135], [9.109, 2.738, 21.93], [3.905, 0.98, 23.895], [7.129, 4.771, 16.822], [5.272, 4.481, 22.425], [3.862, 9.732, 21.938], [5.436, 2.777, 18.507], [7.726, 7.911, 16.782], [1.137, 6.227, 22.134], [1.462, 0.975, 23.945], [9.157, 0.982, 23.884], [-0.271, 9.81, 18.321], [0.023, 4.477, 22.417], [3.253, 2.111, 15.222], [6.716, 7.981, 23.946], [1.461, 4.474, 23.947], [7.737, 1.035, 20.358], [9.235, 7.105, 14.411], [5.016, 0.936, 20.29], [1.128, 0.884, 18.459], [0.026, 7.976, 22.414], [3.858, 6.232, 21.939], [4.979, 4.604, 20.279], [7.223, 6.645, 19.169], [0.15, 2.771, 18.439], [6.459, 0.905, 18.786], [-0.17, 0.969, 20.246], [6.084, 8.026, 18.22], [0.027, 0.976, 22.414], [6.717, 0.979, 23.945], [4.88, 6.269, 18.12], [4.995, 7.996, 20.125], [8.998, 9.898, 19.896], [3.79, 2.678, 19.755], [1.462, 7.978, 23.945], [0.283, 7.988, 16.546], [6.386, 6.23, 22.135], [1.139, 9.727, 22.129], [1.029, 4.62, 18.397], [7.381, 9.466, 18.876], [7.843, 4.278, 19.719], [9.155, 4.482, 23.891], [9.026, 2.618, 19.705], [9.157, 7.978, 23.886], [7.863, 6.228, 23.518], [3.857, 2.735, 21.94], [9.109, 6.231, 21.93], [6.715, 4.48, 23.948], [2.607, 2.726, 23.524], [7.863, 9.728, 23.515], [5.274, 0.979, 22.424], [9.112, 9.73, 21.93], [2.609, 9.726, 23.521], [-0.496, 7.983, 20.209], [6.256, 4.702, 18.562], [2.508, 0.993, 20.016], [3.597, 6.279, 19.759], [2.609, 6.226, 23.524], [5.275, 7.98, 22.423], [3.626, 9.725, 19.766], [1.821, 4.092, 16.566], [-0.183, 4.489, 20.287], [0.952, 8.039, 18.615], [9.052, 9.838, 15.206], [2.268, 5.272, 12.135], [4.037, 0.346, 13.255], [2.577, 9.464, 15.141], [2.619, 0.458, 14.292], [9.298, 1.694, 14.615], [10.01, 9.098, 11.42], [5.026, 7.358, 14.928], [8.055, 1.885, 18.075], [2.865, 2.183, 17.922], [1.062, 0.619, 13.508], [5.009, 9.81, 18.191], [9.705, 5.251, 12.606], [5.078, 2.868, 13.58], [1.783, 9.62, 10.814], [9.178, 8.24, 15.82], [2.561, 4.386, 19.677], [2.2, 6.437, 18.157], [6.11, 9.953, 11.597], [2.878, 6.655, 15.699]]}, "run_times": ["melt and quench of 2 cells with the learned potential PET-MAD, 64 runs (164 atoms): 2,013 to 4,847 s each on 4 vCPUs (AMD EPYC, Intel Xeon).", "r²SCAN relaxation, 128 runs (164 atoms): 104 to 1,006 s each on 16 vCPUs (AMD EPYC, Intel Xeon).", "HSE06 single point, 4 runs (164 atoms): 482 to 941 s each on 16 vCPUs (AMD EPYC, Intel Xeon)."]}